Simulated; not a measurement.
{"formula": "C14H14O4", "space_group": "P-1", "property": "electric field gradients and quadrupole couplings", "method": {"name": "r²SCAN+rVV10", "program": "dft", "known_error": "In our tests on 74 crystals, 83 quadrupole couplings of various elements lay typically 10% from the measured ones, and within 25% four times in five, though small ones can be far off."}, "notes": ["The gradients are for atoms at rest. Vzz is the tensor's principal value of largest size. A coupling is the size of eQVzz/h, for the isotope's tabulated quadrupole moment Q (Stone, IAEA, INDC(NDS)-0833, 2021). A site's number counts its element's sites in the structure's order.", "Our tests had no ²H. Where water or a CH₃, NH₃ or NH₄ group turns, a measured coupling is an average, and can be far smaller.", "The remaining notes are on the crystal's structure and ground state.", "In a crystal of molecules, the gap in r²SCAN+rVV10 was typically 35 to 45% narrower than by G₀W₀ in our tests."], "caution": "Some of these results are doubtful; see the notes after them.", "structure": {"cell": {"a": 7.919, "b": 8.597, "c": 8.665, "alpha": 86.04, "beta": 70.84, "gamma": 80.84}, "sites": [["C", "2i", 0.0144, 0.4974, 0.2347], ["C", "2i", 0.022, 0.7824, 0.6907], ["C", "2i", 0.0526, 0.0469, 0.2769], ["C", "2i", 0.0751, 0.3372, 0.2023], ["C", "2i", 0.1041, 0.6105, 0.132], ["C", "2i", 0.1218, 0.8847, 0.7591], ["C", "2i", 0.2036, 0.3081, 0.5995], ["C", "2i", 0.2188, 0.0114, 0.1392], ["C", "2i", 0.2258, 0.2909, 0.0659], ["C", "2i", 0.2541, 0.5655, 0.9957], ["C", "2i", 0.2908, 0.9254, 0.6441], ["C", "2i", 0.2943, 0.1255, 0.0383], ["C", "2i", 0.3142, 0.4073, 0.9612], ["C", "2i", 0.466, 0.5329, 0.2882], ["H", "2i", 0.0319, 0.967, 0.3813], ["H", "2i", 0.0564, 0.7346, 0.1541], ["H", "2i", 0.0954, 0.7495, 0.5653], ["H", "2i", 0.1045, 0.2491, 0.5724], ["H", "2i", 0.114, 0.8674, 0.8858], ["H", "2i", 0.2409, 0.2479, 0.7016], ["H", "2i", 0.2834, 0.8898, 0.1228], ["H", "2i", 0.3233, 0.3051, 0.4918], ["H", "2i", 0.3225, 0.6556, 0.9178], ["H", "2i", 0.362, 0.5989, 0.3866], ["H", "2i", 0.415, 0.0949, 0.9359], ["H", "2i", 0.404, 0.4538, 0.2365], ["H", "2i", 0.4315, 0.5353, 0.6649], ["H", "2i", 0.4732, 0.033, 0.3744], ["O", "2i", 0.137, 0.4695, 0.6334], ["O", "2i", 0.309, 0.958, 0.4987], ["O", "2i", 0.4207, 0.9237, 0.7083], ["O", "2i", 0.4563, 0.3531, 0.8294]], "relaxed_in": "r²SCAN+rVV10", "starting_structure": "a measured one from the Crystallography Open Database"}, "values": {"sites": {"C1": {"Vzz_1e21_V_per_m2": -3.15, "asymmetry": 0.49}, "C2": {"Vzz_1e21_V_per_m2": 2.08, "asymmetry": 0.28}, "C3": {"Vzz_1e21_V_per_m2": 2.01, "asymmetry": 0.45}, "C4": {"Vzz_1e21_V_per_m2": 1.64, "asymmetry": 0.61}, "C5": {"Vzz_1e21_V_per_m2": 1.81, "asymmetry": 0.12}, "C6": {"Vzz_1e21_V_per_m2": 2.24, "asymmetry": 0.46}, "C7": {"Vzz_1e21_V_per_m2": 4.33, "asymmetry": 0.04}, "C8": {"Vzz_1e21_V_per_m2": 2.39, "asymmetry": 0.68}, "C9": {"Vzz_1e21_V_per_m2": 1.97, "asymmetry": 0.12}, "C10": {"Vzz_1e21_V_per_m2": 1.85, "asymmetry": 0.05}, "C11": {"Vzz_1e21_V_per_m2": 3.66, "asymmetry": 0.87}, "C12": {"Vzz_1e21_V_per_m2": 2.95, "asymmetry": 0.45}, "C13": {"Vzz_1e21_V_per_m2": -3.13, "asymmetry": 0.42}, "C14": {"Vzz_1e21_V_per_m2": 4.44, "asymmetry": 0.05}, "H1": {"Vzz_1e21_V_per_m2": 2.89, "asymmetry": 0.06, "isotope": "2H", "quadrupole_coupling_size_MHz": 0.2, "highest_NQR_line_MHz": 0.153}, "H2": {"Vzz_1e21_V_per_m2": 2.93, "asymmetry": 0.09, "isotope": "2H", "quadrupole_coupling_size_MHz": 0.202, "highest_NQR_line_MHz": 0.157}, "H3": {"Vzz_1e21_V_per_m2": 2.85, "asymmetry": 0.06, "isotope": "2H", "quadrupole_coupling_size_MHz": 0.197, "highest_NQR_line_MHz": 0.151}, "H4": {"Vzz_1e21_V_per_m2": 2.74, "asymmetry": 0.07, "isotope": "2H", "quadrupole_coupling_size_MHz": 0.19, "highest_NQR_line_MHz": 0.146}, "H5": {"Vzz_1e21_V_per_m2": 2.9, "asymmetry": 0.09, "isotope": "2H", "quadrupole_coupling_size_MHz": 0.2, "highest_NQR_line_MHz": 0.155}, "H6": {"Vzz_1e21_V_per_m2": 2.65, "asymmetry": 0.09, "isotope": "2H", "quadrupole_coupling_size_MHz": 0.183, "highest_NQR_line_MHz": 0.141}, "H7": {"Vzz_1e21_V_per_m2": 2.83, "asymmetry": 0.07, "isotope": "2H", "quadrupole_coupling_size_MHz": 0.196, "highest_NQR_line_MHz": 0.15}, "H8": {"Vzz_1e21_V_per_m2": 2.8, "asymmetry": 0.1, "isotope": "2H", "quadrupole_coupling_size_MHz": 0.193, "highest_NQR_line_MHz": 0.15}, "H9": {"Vzz_1e21_V_per_m2": 2.9, "asymmetry": 0.1, "isotope": "2H", "quadrupole_coupling_size_MHz": 0.2, "highest_NQR_line_MHz": 0.155}, "H10": {"Vzz_1e21_V_per_m2": 2.79, "asymmetry": 0.08, "isotope": "2H", "quadrupole_coupling_size_MHz": 0.193, "highest_NQR_line_MHz": 0.149}, "H11": {"Vzz_1e21_V_per_m2": 2.89, "asymmetry": 0.05, "isotope": "2H", "quadrupole_coupling_size_MHz": 0.2, "highest_NQR_line_MHz": 0.152}, "H12": {"Vzz_1e21_V_per_m2": 2.66, "asymmetry": 0.08, "isotope": "2H", "quadrupole_coupling_size_MHz": 0.184, "highest_NQR_line_MHz": 0.142}, "H13": {"Vzz_1e21_V_per_m2": 2.64, "asymmetry": 0.08, "isotope": "2H", "quadrupole_coupling_size_MHz": 0.183, "highest_NQR_line_MHz": 0.141}, "H14": {"Vzz_1e21_V_per_m2": 2.32, "asymmetry": 0.15, "isotope": "2H", "quadrupole_coupling_size_MHz": 0.16, "highest_NQR_line_MHz": 0.126}, "O1": {"Vzz_1e21_V_per_m2": 17.6, "asymmetry": 0.75, "Vzz_axis": "at 31° to its shortest bond (to C)", "isotope": "17O", "quadrupole_coupling_size_MHz": 10.9, "highest_NQR_line_MHz": 3.0}, "O2": {"Vzz_1e21_V_per_m2": -12.5, "asymmetry": 0.51, "Vzz_axis": "at 87° to its shortest bond (to C)", "isotope": "17O", "quadrupole_coupling_size_MHz": 7.74, "highest_NQR_line_MHz": 2.22}, "O3": {"Vzz_1e21_V_per_m2": 12.5, "asymmetry": 0.27, "Vzz_axis": "at 47° to the line to its nearest atom, an H", "isotope": "17O", "quadrupole_coupling_size_MHz": 7.74, "highest_NQR_line_MHz": 2.29}, "O4": {"Vzz_1e21_V_per_m2": 17.6, "asymmetry": 0.73, "Vzz_axis": "at 31° to its shortest bond (to C)", "isotope": "17O", "quadrupole_coupling_size_MHz": 10.9, "highest_NQR_line_MHz": 3.02}}}, "ground_state": {"method": "r²SCAN+rVV10", "program": "dft", "energy_above_hull_meV_per_atom": 222, "magnetic_order": "none"}, "notes_on_the_results": {"notes": ["By Löwdin's projections, O1's p orbital along the axis of Vzz holds 1.25 electrons, and the two across it 1.73 each on average; O3's p orbital along the axis of Vzz holds 1.36 electrons, and the two across it 1.73 each on average; O4's p orbital along the axis of Vzz holds 1.25 electrons, and the two across it 1.73 each on average. These counts move charge from anions to cations, so they compare only between sites with like neighbours, and to about 0.03 electron. In our tests such counts followed large changes of a gradient, but not always those of about 10%.", "Where the asymmetry is near 1, Vzz's sign and axis say little.", "The remaining notes are on the crystal's structure and ground state.", "Its volume ends 5% smaller than in the measured structure from which it began. The calculation leaves out thermal and zero-point expansion."]}, "run_times": {"this_property": ["r²SCAN+rVV10 single point with electric field gradients (64 atoms, 80 k-points): 38 s on 16 vCPUs (Intel Xeon).", "r²SCAN+rVV10 single point (64 atoms, 80 k-points): 39 s on 16 vCPUs (AMD EPYC).", "Together these used 21 vCPU-minutes."]}}